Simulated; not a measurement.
{"formula": "Rb5I3Br2", "space_group": "C2/m", "property": "band gap", "method": {"name": "HSE06, without phonons or spin–orbit coupling, but for the values that name the coupling", "program": "dft"}, "notes": ["The change that spin–orbit coupling makes to the gap is from HSE06 made self-consistent with it."], "structure": {"cell": {"a": 16.667, "b": 5.039, "c": 12.332, "beta": 119.51}, "sites": [["Rb", "2a", 0, 0, 0], ["Rb", "4i", 0.1955, 0, 0.8162], ["Rb", "4i", 0.4039, 0, 0.6118], ["I", "2c", 0, 0, 0.5], ["I", "4i", 0.2071, 0, 0.2971], ["Br", "4i", 0.4022, 0, 0.0944]], "relaxed_in": "r²SCAN+rVV10", "starting_structure": "a calculated one from the Alexandria database"}, "values": {"band_gap_eV": 4.88, "gap_type": "direct", "valence_top_at": "Γ", "conduction_bottom_at": "Γ", "least_direct_gap_eV": 4.88, "band_gap_with_spin_orbit_eV": 4.56, "least_direct_gap_with_spin_orbit_eV": 4.56}, "ground_state": {"method": "r²SCAN+rVV10", "program": "dft", "energy_above_hull_meV_per_atom": 7, "band_gap_eV": 4.34, "band_gap_with_spin_orbit_eV": 4.05, "magnetic_order": "none"}, "notes_on_the_results": {"on_the_method": {"known_error": "In our tests on ten ionic halides to which it gave 4 to 6 eV, HSE06 was 1.1 to 2.6 eV narrower than the measured band gap."}}, "run_times": {"this_property": ["HSE06 single point with band energies (10 atoms, 16 k-points, bands at 3 k-points): 15 s on 16 vCPUs (Intel Xeon).", "HSE06 single point (10 atoms, 10 k-points): 10 s on 16 vCPUs (Intel Xeon).", "HSE06+SOC single point (10 atoms, 10 k-points): 56 s on 16 vCPUs (Intel Xeon).", "Together these used 22 vCPU-minutes."]}}